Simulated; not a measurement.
{"material": "amorphous La₇₆Sc₂₄ oxide", "nominal_atomic_percent": {"La": 30.4, "O": 60.0, "Sc": 9.6}, "how_its_cells_were_made": "The learned potential PET-MAD-S 1.6 cooled 6 melts of about 100 atoms (starting temperature 3800 to 4300 K) at 88 to 250 K/ps, with its pressure corrected to DFT's, to 45% of their starting temperature, and then to 300 K in a few ps. VASP, in r²SCAN+rVV10 without spin, then relaxed each glass's atoms and volume at 0 K. Springs kept the hot anions from pairing. So fast a quench leaves more disorder than a real glass has, and the composition may really crystallise or unmix.", "cell": "Number 5 of 6. One cell's values scatter about the glass's.", "atoms_in_the_cell": {"La": 30, "O": 60, "Sc": 10}, "structure": {"method": "A learned potential's quench, last relaxed in r²SCAN+rVV10 by our DFT code.", "cubic_cell_side_angstrom": 11.606, "positions_angstrom": {"La": [[7.87, 9.61, 2.21], [5.84, 11.41, 7.75], [11.47, 9.68, 3.71], [10.9, 7.1, 0.14], [4.96, 7.55, 4.58], [7.25, 4.82, 6.23], [3.2, 1.71, 0.38], [6.67, 6.81, 0.1], [7.26, 1.62, 0.01], [5.35, 3.75, 2.48], [1.65, 5.92, 5.21], [7.63, 9.34, 5.77], [4.64, 11.59, 3.21], [1.18, 3.46, 7.95], [8.63, 1.9, 8.28], [4.49, 6.82, 7.89], [1.28, 1.44, 4.2], [10.82, 7.14, 7.55], [5.09, 3.44, 9.03], [2.83, 9.95, 6.12], [8.5, 10.07, 10.18], [1.73, 4.32, 2.17], [4.22, 2.74, 5.73], [8.16, 1.27, 4.42], [4.67, 9.64, 10.69], [9.53, 4.13, 2.06], [2.88, 8.06, 1.98], [10.77, 10.86, 6.98], [10.34, 0.75, 1.53], [2.74, 6.07, 10.75]], "O": [[0.37, 7.23, 9.58], [6.09, 5.41, 4.23], [9.0, 5.23, 4.35], [3.65, 10.81, 8.15], [9.94, 11.52, 8.93], [8.72, 7.28, 10.28], [9.25, 6.74, 1.91], [10.6, 2.27, 4.15], [7.25, 0.34, 9.6], [0.69, 9.3, 7.69], [5.02, 4.67, 6.96], [3.47, 10.65, 0.97], [3.44, 0.55, 5.13], [3.01, 2.35, 2.78], [3.4, 9.34, 3.75], [7.56, 3.43, 9.79], [6.3, 7.78, 2.64], [6.24, 2.16, 7.41], [1.77, 11.04, 10.24], [6.77, 10.88, 3.71], [0.87, 11.35, 2.29], [8.39, 2.18, 2.09], [11.5, 7.65, 5.22], [9.83, 4.85, 11.48], [3.25, 8.17, 9.36], [1.32, 2.27, 10.31], [0.87, 5.29, 0.23], [11.07, 10.69, 11.45], [5.31, 9.68, 5.96], [8.74, 5.84, 7.87], [4.37, 7.51, 0.23], [0.81, 11.02, 5.28], [8.75, 8.08, 4.12], [9.12, 8.78, 7.61], [6.61, 7.19, 6.59], [0.68, 0.97, 8.01], [8.28, 11.55, 6.47], [0.24, 7.81, 2.38], [6.17, 6.17, 9.46], [1.55, 8.53, 0.02], [8.9, 3.03, 6.2], [3.29, 2.34, 7.81], [11.52, 5.08, 3.61], [4.35, 1.28, 10.06], [6.74, 9.15, 0.09], [3.13, 7.46, 6.09], [3.1, 6.06, 3.28], [9.6, 10.96, 3.41], [2.93, 5.03, 8.79], [5.36, 1.62, 1.31], [1.9, 3.46, 5.44], [3.68, 4.12, 0.5], [6.5, 9.23, 8.85], [8.36, 11.3, 0.62], [11.61, 2.9, 1.43], [10.14, 1.8, 10.95], [5.94, 2.19, 4.17], [7.13, 4.99, 1.66], [11.51, 5.02, 6.58], [10.56, 3.82, 9.1]], "Sc": [[1.38, 10.44, 0.52], [10.41, 6.83, 3.67], [11.35, 3.45, 11.03], [10.42, 3.96, 5.21], [1.46, 8.94, 9.48], [2.68, 0.75, 8.87], [7.6, 7.46, 8.48], [7.59, 6.35, 3.19], [8.95, 4.9, 9.68], [11.49, 0.58, 9.99]]}}, "density": {"method": "The volume that VASP's r²SCAN+rVV10 gave after the learned potential's quench.", "known_error": "It was 4% from the measured density (root mean square) in 45 oxide glasses and dense films.", "g_per_cm3": 5.92}, "thermal_conductivity": {"method": "Calculated by the harmonic theory of Allen and Feldman, in r²SCAN+rVV10 without spin, by our plane-wave PAW DFT code. That relaxed the cell's atoms again at its volume, to 0.003 eV/Å, and found its force constants by perturbation theory, at 500 eV and Γ. They were interpolated to 4×4×4 wavevectors, with the long-ranged forces of the Born charges. A mode's diffusivity sums its couplings to the others by the heat flux, and we gave that sum's delta function a Gaussian's standard deviation of 0.88 meV, which is four spacings of the lower half of the modes. The modes have Bose–Einstein statistics, and the structure is frozen at every temperature. Anharmonicity, the long free paths of sound waves, any electrons' heat and a film's interfaces are left out.", "known_error": "It usually reads low, and it failed its check on films. For about 55 bulk oxide glasses at room temperature, it gave a median 0.8 of the measured value, and 0.65 to 1.1 for eight in ten. About a quarter of those were measured as diffusivities, which we multiplied by our own heat capacities. For 19 oxide and nitride films the median was 0.8 too, but that range was 0.5 to 1.6, and it predicted the changes between one laboratory's films no better than assuming none. In–Zn and In–Ga–Zn oxides read 0.45 to 0.75, and no oxide of Hf or Zr could be checked. Other temperatures are nearly unchecked, and the cold values can be much lower still, as Si₃N₄'s was at 100 K.", "cautions": ["Some of these results are doubtful; see the notes after them."], "at_300_k_w_per_m_k": 0.784, "along_x_y_and_z_at_300_k_w_per_m_k": [0.793, 0.763, 0.797], "by_temperature_w_per_m_k": {"100 K": 0.442, "150 K": 0.588, "200 K": 0.683, "250 K": 0.744, "300 K": 0.784, "400 K": 0.831, "500 K": 0.855, "600 K": 0.869}, "notes_on_the_results": {"cautions": ["In this cell, some interpolated modes away from Γ are imaginary, and are left out."]}}, "dielectric_response": {"method": "Perturbation theory in r²SCAN+rVV10 by our DFT code, on a shifted 2×2×2 mesh, with the ions' part from the harmonic modes at Γ. One soft mode can dominate that part in a cell.", "known_error": "These weren't themselves checked against measurements. In 356 oxide cells both constants were a median 2% above those of a method in VASP, whose static constant erred by about 25% against measured oxides. That one was 1.6 to 1.8 times too high for five of nine films with much La or Zr, and only 0.4 to 0.6 of the four highest measured constants, those of Nb₂O₅, SrTa₂O₆, LaLuO₃ and a bismuth borate.", "electronic_dielectric_constant": 4.42, "static_dielectric_constant": 27.4, "mean_born_charges_e": {"La": 4.11, "O": -2.65, "Sc": 3.55}}, "notes_on_the_results": {"remarks": ["1 of the 6 melts showed Bragg peaks at first, and ended amorphous only when cooled again, faster."]}, "run_times": ["r²SCAN+rVV10 relaxation, perturbation theory with a field and Allen–Feldman sums in our DFT code (100 atoms): 724 s on 16 vCPUs (AMD EPYC)."]}